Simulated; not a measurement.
{"formula": "Cu2HgGeS4", "space_group": "Pmn2_1", "property": "point defect", "of": {"defect": "interstitial H"}, "method": {"name": "r²SCAN supercell at one k-point, searched from several starting structures in PBEsol, corrected for its size, and set against HSE06's band edges", "program": "VASP 6.6.1, with our DFT code for the band edges and the permittivity, and pydefect 0.10.1 for the correction", "known_error": "Hydrogen's levels were 0.07 eV from measured ones on average in eight semiconductors; formation energies were 0.5 eV off for Schottky and Frenkel pairs, nearly all in halides, and a like calculation of neutral oxygen vacancies was 0.8 eV off."}, "notes": ["H₂ is taken as no richer than at 1000 K and 1 bar, and all else is at 0 K. Steam and hydrogen's other gaseous compounds are counted only as solids at 0 K, so in a crystal that hydrogen reduces easily the true formation energy is higher.", "Only its likeliest places were calculated, so a lower one may have been missed. Only the nearest neighbours are listed, so longer bonds may be left out.", "The remaining notes are on the crystal's structure and ground state.", "r²SCAN puts Cu's and Ag's filled d levels too high, so such a compound's gap is typically 0.6 to 1.1 eV too narrow, and can close."], "caution": "Some of these results are doubtful; see the notes after them.", "values": {"host_band_gap_eV": 1.19, "stable_charges": [1, -1], "transition_levels": [{"charges": "+1/-1", "above_valence_band_eV": 1.01, "below_conduction_band_eV": 0.18}], "formation_energy_with_fermi_level_at_valence_band_top_eV": {"+1": 0.96, "-1": 2.97}, "formation_energy_with_fermi_level_in_mid_gap_eV": 1.55, "growth_for_these_energies": {"favours_the_defect": "most", "chemical_potentials_from_elements_at_0_K_eV": {"H": -0.71}, "in_equilibrium_with": ["H₂ gas at 1000 K and 1 bar"]}}, "structure": {"cell": {"a": 7.704, "b": 6.544, "c": 6.316}, "sites": [["Cu", "4b", 0.2495, 0.1698, 0], ["Hg", "2a", 0, 0.3448, 0.4947], ["Ge", "2a", 0, 0.6776, 0.0033], ["S", "2a", 0, 0.3432, 0.091], ["S", "2a", 0, 0.7088, 0.6479], ["S", "4b", 0.2297, 0.8446, 0.1382]], "relaxed_in": "r²SCAN", "starting_structure": "a calculated one from the Materials Project"}, "ground_state": {"method": "r²SCAN", "program": "our DFT code", "energy_above_hull_meV_per_atom": 1, "magnetic_order": "none"}, "notes_on_the_results": {"notes": ["Charges from +1 to −1 were calculated, in a supercell of 64 atoms whose images lie 11.9 Å apart. There, at one mean-value k-point, away from Γ, VASP relaxed twelve defect structures with PBEsol, and then, with r²SCAN, the best at each charge that the defect held. A relaxation stops, often at its first step in the second functional, once it is predicted to gain under 4 meV more in the first or 8 meV in the second, and that gain is counted. One that runs out of steps may have up to 50 meV left. The size correction (after Kumagai and Oba) uses a static permittivity of 11.6 to 15.2 by axis, from our DFT code's perturbation theory with r²SCAN. That functional gives this crystal a direct gap of only 0.36 eV, so the permittivity is a rough one, from a coarse k-mesh that avoids the points of high symmetry.", "Aligned by the mean electrostatic potential, HSE06's valence-band top lies 0.65 eV below r²SCAN's, and its conduction-band bottom 0.16 eV above r²SCAN's, whose gap is 0.38 eV with the supercell's settings. These values leave out spin–orbit coupling, which narrows the ground state's gap by 0.02 eV. Unless it is said below, a deep level stays put while those edges move, so its depth changes by that edge's shift.", "The level (+1/−1) takes more than one electron at once (negative U), and there the charge 0 lies 0.17 eV higher by a hydrogen-like estimate.", "At a charge of +1, it has 1 S at 1.34 Å. At a charge of −1, it has 1 Ge at 1.59 Å.", "Another form of this crystal is 2 meV per atom lower, so this one may be unstable to a distortion that this supercell can't hold."]}, "run_times": {"this_property": ["Our DFT code, r²SCAN single point (16 atoms, 36 k-points): 14 s on 4 vCPUs (AMD EPYC).", "Our DFT code, HSE06 single point with band energies (16 atoms, 54 k-points, bands at 1 k-point): 3.7 min on 16 vCPUs (AMD EPYC).", "Our DFT code, r²SCAN single point with band energies (16 atoms, 64 k-points, bands at 4 k-points): 24 s on 4 vCPUs (AMD EPYC).", "Our DFT code, r²SCAN DFPT permittivity and Born charges with their ground state (16 atoms, 36 k-points): 5.1 min on 16 vCPUs (AMD EPYC).", "Our DFT code, r²SCAN DFPT Γ-point phonons with their ground state (16 atoms, 36 k-points): 39 min on 16 vCPUs (AMD EPYC).", "pydefect, finite-size charge corrections, 15 runs: 2 to 3 s each on 4 vCPUs (AMD EPYC), summing to 31 s.", "Its runs, timed or not, include those on the perfect crystal, and any on an element, but not those behind its hull of competing phases."]}}